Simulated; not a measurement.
{"formula": "CaAl4O7", "space_group": "C2/c", "property": "phonon spectrum", "method": {"name": "harmonic phonons by finite displacements in r²SCAN", "program": "The DFT code for the forces and phonopy 4.13 for the interpolation, with our own scripts for the force constants and sums", "known_error": "In our tests of r²SCAN on insulators without moments, the highest optical frequency at Γ, without any longitudinal shift, was typically 1.3% from the measured one (91 crystals) and the entropy at 298 K 1.2% (62), with nine in ten within about 6 and 4%, but one soft polar mode was 30% too low."}, "notes": ["The force constants are from frozen waves at 6 distinct wavevectors, on a superlattice that is at least 10 Å across.", "The LO–TO splitting is from Born charges and ε∞ found by perturbation theory with r²SCAN.", "The optical frequencies at Γ are without the shift of the longitudinal modes.", "The sums over the modes are given whether or not the crystal survives to each temperature, and leave out anharmonicity and thermal expansion.", "An instability between the calculated wavevectors could be missed, as could a weak one to a uniform strain.", "The Debye temperature is that of a Debye spectrum with the same mean frequency, and can lie far from the usual one, which rests on the sound waves.", "The dispersion's lines are in the reciprocal axes of the conventional cell, and run from Γ up to the wave that doubles the primitive cell. A point with * is interpolated, which is least sure for the lowest branches, and can make a real mode imaginary. At ζ = 0 the longitudinal modes have their shift for that direction.", "Wavevectors q are in the reciprocal axes of the conventional cell.", "The remaining notes are on the crystal's structure and ground state.", "The gap in r²SCAN is typically 20 to 30% too narrow, by our tests."], "values": {"has_imaginary_modes": false, "highest_frequency_cm-1": 1007, "optical_frequencies_at_gamma_cm-1": [108, 116, 133, 134, 138, 163, 183, 187, 188, 190, 198, 200, 201, 217, 220, 249, 250, 254, 255, 275, 282, 310, 313, 320, 325, 327, 342, 352, 353, 356, 387, 411, 413, 415, 422, 438, 446, 447, 454, 536, 555, 564, 571, 590, 632, 638, 655, 659, 665, 673, 678, 690, 696, 717, 743, 746, 757, 762, 795, 814, 814, 816, 845, 851, 866, 903, 905, 944, 945], "highest_longitudinal_frequency_at_gamma_cm-1": 1007, "frequencies_at_zone_boundary_cm-1": {"q = (1, 0, 0)": [52, 72, 90, 99, 116, 128, 149, 154, 160, 174, 176, 181, 191, 198, 201, 210, 222, 235, 246, 250, 253, 258, 274, 280, 286, 314, 315, 340, 341, 359, 362, 366, 374, 390, 392, 396, 397, 401, 434, 441, 460, 460, 549, 562, 577, 585, 603, 619, 651, 656, 659, 662, 667, 681, 682, 716, 721, 721, 744, 766, 769, 812, 813, 814, 839, 869, 880, 885, 903, 907, 915, 980], "q = (1/2, 1/2, 0)": [80, 86, 94, 105, 136, 137, 137, 147, 154, 161, 165, 175, 189, 196, 197, 204, 216, 230, 232, 240, 256, 257, 283, 289, 300, 313, 322, 327, 334, 339, 368, 376, 382, 385, 386, 403, 405, 423, 429, 438, 457, 475, 551, 554, 570, 580, 617, 629, 640, 643, 654, 670, 673, 680, 684, 708, 719, 728, 750, 755, 796, 808, 812, 815, 821, 835, 860, 875, 910, 920, 973, 973], "q = (1/2, 1/2, 1/2)": [104, 117, 120, 122, 135, 147, 161, 163, 171, 173, 183, 188, 208, 208, 214, 226, 233, 241, 252, 253, 267, 272, 287, 288, 301, 301, 315, 320, 336, 345, 353, 355, 370, 382, 382, 391, 411, 420, 437, 445, 469, 479, 499, 519, 534, 574, 596, 615, 627, 639, 672, 680, 683, 690, 712, 716, 733, 735, 752, 757, 775, 775, 837, 839, 848, 863, 866, 875, 917, 923, 931, 950], "q = (1, 0, 1/2)": [114, 114, 132, 132, 142, 142, 168, 168, 171, 171, 182, 182, 199, 199, 208, 208, 214, 214, 255, 255, 267, 267, 276, 276, 313, 313, 321, 321, 349, 349, 358, 358, 384, 384, 399, 399, 420, 420, 446, 446, 464, 464, 510, 510, 535, 535, 605, 605, 624, 624, 666, 666, 710, 710, 721, 721, 730, 730, 757, 757, 774, 774, 830, 830, 854, 854, 887, 887, 912, 912, 937, 937], "q = (0, 0, 1/2)": [117, 117, 124, 124, 156, 156, 162, 162, 179, 179, 187, 187, 195, 195, 225, 225, 230, 230, 248, 248, 271, 271, 283, 283, 303, 303, 324, 324, 329, 329, 349, 349, 363, 363, 400, 400, 420, 420, 452, 452, 472, 472, 498, 498, 565, 565, 600, 600, 627, 627, 671, 671, 699, 699, 710, 710, 743, 743, 752, 752, 774, 774, 841, 841, 853, 853, 885, 885, 914, 914, 932, 932]}, "dispersion_cm-1": {"(ζ, 0, 0)": {"ζ = 0": [0, 0, 0, 108, 117, 134, 138, 154, 163, 183, 187, 190, 194, 198, 200, 201, 220, 225, 249, 250, 254, 255, 282, 296, 310, 313, 325, 327, 329, 342, 352, 356, 356, 387, 411, 413, 418, 422, 445, 445, 447, 454, 536, 564, 571, 590, 594, 632, 641, 655, 659, 665, 673, 681, 690, 695, 717, 743, 746, 757, 795, 814, 814, 816, 845, 851, 854, 903, 905, 912, 944, 945], "ζ = 1/2*": [45, 53, 99, 109, 112, 131, 137, 144, 162, 163, 164, 175, 193, 198, 212, 214, 222, 230, 245, 251, 254, 261, 277, 291, 310, 313, 321, 329, 331, 345, 357, 363, 366, 390, 398, 402, 410, 416, 433, 434, 461, 462, 543, 560, 564, 592, 615, 625, 639, 658, 659, 662, 669, 681, 685, 704, 718, 734, 745, 763, 783, 813, 814, 815, 840, 862, 862, 903, 905, 906, 921, 970], "ζ = 1": [52, 72, 90, 99, 116, 128, 149, 154, 160, 174, 176, 181, 191, 198, 201, 210, 222, 235, 246, 250, 253, 258, 274, 280, 286, 314, 315, 340, 341, 359, 362, 366, 374, 390, 392, 396, 397, 401, 434, 441, 460, 460, 549, 562, 577, 585, 603, 619, 651, 656, 659, 662, 667, 681, 682, 716, 721, 721, 744, 766, 769, 812, 813, 814, 839, 869, 880, 885, 903, 907, 915, 980]}, "(0, ζ, 0)": {"ζ = 0": [0, 0, 0, 108, 117, 133, 134, 138, 163, 183, 188, 190, 195, 200, 201, 217, 219, 220, 250, 253, 254, 255, 275, 282, 313, 314, 320, 325, 327, 342, 353, 354, 356, 389, 411, 413, 415, 422, 438, 447, 454, 455, 555, 560, 564, 571, 593, 632, 638, 655, 665, 673, 677, 678, 690, 696, 717, 745, 757, 758, 762, 795, 814, 814, 816, 851, 854, 866, 905, 944, 945, 1007], "ζ = 1/2*": [45, 81, 100, 114, 125, 132, 146, 154, 156, 160, 166, 181, 189, 201, 203, 205, 216, 229, 231, 242, 250, 254, 283, 283, 305, 306, 313, 325, 338, 350, 359, 372, 381, 389, 396, 400, 412, 420, 426, 433, 463, 472, 540, 575, 576, 581, 594, 626, 638, 651, 653, 670, 673, 681, 683, 710, 719, 734, 750, 762, 771, 811, 812, 821, 826, 832, 860, 875, 907, 939, 941, 993], "ζ = 1": [52, 72, 90, 99, 116, 128, 149, 154, 160, 174, 176, 181, 191, 198, 201, 210, 222, 235, 246, 250, 253, 258, 274, 280, 286, 314, 315, 340, 341, 359, 362, 366, 374, 390, 392, 396, 397, 401, 434, 441, 460, 460, 549, 562, 577, 585, 603, 619, 651, 656, 659, 662, 667, 681, 682, 716, 721, 721, 744, 766, 769, 812, 813, 814, 839, 869, 880, 885, 903, 907, 915, 980]}, "(0, 0, ζ)": {"ζ = 0": [0, 0, 0, 108, 117, 134, 138, 163, 179, 183, 187, 190, 193, 198, 200, 201, 220, 243, 249, 250, 254, 258, 278, 282, 310, 313, 320, 325, 327, 342, 352, 356, 358, 387, 411, 413, 422, 433, 445, 446, 447, 454, 536, 564, 565, 571, 590, 632, 646, 655, 659, 665, 673, 690, 695, 717, 732, 743, 746, 757, 764, 795, 814, 816, 845, 851, 864, 903, 905, 920, 944, 952], "ζ = 1/4*": [64, 71, 119, 137, 139, 146, 157, 165, 175, 177, 183, 185, 198, 203, 206, 217, 218, 226, 230, 248, 260, 269, 274, 291, 294, 303, 312, 329, 340, 350, 352, 360, 371, 391, 394, 400, 403, 431, 440, 452, 461, 463, 524, 538, 560, 566, 587, 614, 645, 647, 655, 669, 675, 694, 709, 730, 735, 739, 749, 758, 762, 789, 826, 829, 849, 858, 861, 904, 908, 913, 934, 948], "ζ = 1/2": [117, 117, 124, 124, 156, 156, 162, 162, 179, 179, 187, 187, 195, 195, 225, 225, 230, 230, 248, 248, 271, 271, 283, 283, 303, 303, 324, 324, 329, 329, 349, 349, 363, 363, 400, 400, 420, 420, 452, 452, 472, 472, 498, 498, 565, 565, 600, 600, 627, 627, 671, 671, 699, 699, 710, 710, 743, 743, 752, 752, 774, 774, 841, 841, 853, 853, 885, 885, 914, 914, 932, 932]}}, "density_of_states": {"bin_width_cm-1": 100, "percent_of_modes": [2, 17, 15, 15, 10, 6, 10, 10, 9, 6, 0]}, "mean_frequency_cm-1": 466, "mean_frequency_by_element_cm-1": {"Ca": 213, "Al": 479, "O": 495}, "debye_temperature_of_the_mean_frequency_K": 894, "widest_gap_cm-1": 0, "zero_point_energy_meV_per_atom": 86.7, "vibrational_free_energy_meV_per_atom": {"50 K": 87, "100 K": 86, "200 K": 80, "298 K": 68, "600 K": -1, "1000 K": -145}, "vibrational_entropy_J_per_K_mol_atoms": {"50 K": 0.6, "100 K": 2.9, "200 K": 9.0, "298 K": 14.7, "600 K": 28.4, "1000 K": 40.2}, "isochoric_heat_capacity_J_per_K_mol_atoms": {"50 K": 1.6, "100 K": 5.6, "200 K": 12.2, "298 K": 16.5, "600 K": 22.0, "1000 K": 23.8}, "isochoric_specific_heat_at_298_K_J_per_g_K": 0.762, "mean_on_site_force_constant_N_per_m": {"Ca": 128, "Al": 457, "O": 296}, "rms_displacement_along_one_axis_at_298_K_Å": {"Ca": 0.085, "Al": 0.071, "O": 0.087}, "rms_displacement_along_one_axis_at_0_K_Å": {"Ca": 0.048, "Al": 0.044, "O": 0.056}, "rms_displacement_by_axis_at_298_K_Å": {"Ca": {"a": 0.089, "b": 0.086, "c": 0.081}, "Al": {"a": 0.072, "b": 0.069, "c": 0.071}, "O": {"a": 0.09, "b": 0.085, "c": 0.085}}}, "measured": ["Measured: heat capacity 194 J/(mol K) (powder, 298 K, adiabatic calorimetry).", "Measured: heat capacity 16.63 J/(K·mol of atoms) (298 K).", "Measured: standard entropy 178 J/(mol K) (298 K).", "Measured: standard entropy 177.9 J/(mol K) (298 K).", "Measured: standard entropy 177.82 J/(mol K) (298 K)."], "structure": {"cell": {"a": 12.855, "b": 8.876, "c": 5.449, "beta": 106.51}, "sites": [["Ca", "4e", 0, 0.1937, 0.25], ["Al", "8f", 0.1204, 0.4405, 0.7442], ["Al", "8f", 0.1632, 0.0861, 0.8038], ["O", "4e", 0, 0.4681, 0.25], ["O", "8f", 0.1152, 0.0532, 0.0689], ["O", "8f", 0.1185, 0.2549, 0.6489], ["O", "8f", 0.1929, 0.4436, 0.0808]], "relaxed_in": "r²SCAN", "starting_structure": "a measured one from the Crystallography Open Database"}, "ground_state": {"method": "r²SCAN", "program": "dft", "energy_above_hull_meV_per_atom": 3, "magnetic_order": "none"}, "notes_on_the_results": {"notes": ["The zone's boundary is listed only where a wave doubles the cell. The softest mode there has 44% of its kinetic energy on O, 35% on Al and 21% on Ca, and moves the atoms mostly along a. O moves furthest.", "The spectrum has no gap wider than 6 cm⁻¹."]}, "run_times": {"this_property": ["r²SCAN single point, 168 runs: from 7 s (24 atoms, 64 k-points) to 24 s (48 atoms, 32 k-points) on 16 vCPUs (AMD EPYC), summing to 48 min.", "r²SCAN DFPT permittivity and Born charges with their ground state (24 atoms, 36 k-points, further k-points of its own for the field's response): 15 s on 16 vCPUs (AMD EPYC).", "phonopy, phonon spectrum and thermal properties from given force constants (24 atoms): 6 s on 4 vCPUs (AMD EPYC).", "phonopy, phonon density of states from given force constants (24 atoms): 5 s on 4 vCPUs (AMD EPYC).", "phonopy, phonon dispersion from given force constants (24 atoms): 2 s on 4 vCPUs (AMD EPYC).", "Together these used 13 vCPU-hours."]}}